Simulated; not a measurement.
{"formula": "La2Ir4GaP3", "space_group": "P-4m2", "property": "optical response and colour of a metal", "method": {"name": "r²SCAN", "program": "dft", "known_error": "In our tests on 21 metals, its reflectance near 633 nm missed the measured one by 4 percentage points in the median, but by 19 to 28 in copper, TiN and AuAl₂, and in an earlier test by 38 in VN."}, "notes": ["The spectrum is that of independent particles, without local fields or spin–orbit coupling. The free electrons' damping isn't calculated, but taken as 0.1 eV. The transitions between bands are smeared by 0.1 eV, and their lifetimes, which would smooth peaks and dips, are left out.", "A reflectance is a flat surface's at normal incidence, and the colour is that of its mirror reflection in daylight. They and ε are means over polarisations. The film is free-standing and has that mean ε, and the sunlight is AM1.5G. The sphere is far smaller than the wavelength, and a value for a range is a mean over photon energy. The dip is the lowest clear local minimum from 390 to 750 nm, and its place is only rough.", "r²SCAN misplaces the f levels of La, so the transitions from or to them are unreliable.", "The lowest plasmon is taken as the first energy at which ε₁ rises through zero with an ε₂ under 2, or under 5 if that zero is sharp. The strongest peak of energy loss can lie far higher. Over 8 eV ε₁ often grazes zero, so the plasmon can be many eV wide, and another zero could have counted. Its energy hasn't been tested against measurement."], "values": {"unscreened_plasma_energy_of_free_electrons_eV": 3.41, "least_unscreened_plasma_energy_over_polarisations_eV": 2.22, "polarisation_of_plasmon_and_onset": "across c", "lowest_plasmon_eV": 16.56, "interband_onset_eV": null, "reflectance_percent": {"450 nm": 42, "550 nm": 44, "633 nm": 47, "650 nm": 48}, "permittivity_at_633_nm": {"ε1": 3.7, "ε2": 16}, "dip_in_reflectance": {"wavelength_nm": 470, "reflectance_percent": 40}, "interband_ε2": {"0.5 eV": 35, "0.75 eV": 26, "1 eV": 21, "1.25 eV": 20, "1.5 eV": 20, "2 eV": 15, "3 eV": 15, "5 eV": 9.1}, "colour_CIELAB": {"L*": 72, "a*": 3, "b*": 3, "C*": 4}, "sunlight_absorbed_by_an_opaque_piece_percent": 50, "daylight_through_a_10_nm_film_percent": 31, "width_of_hyperbolic_range_eV": 0.0, "absorption_of_a_small_sphere_in_water_um2_per_um3": {"400 to 700 nm": 13, "700 to 1350 nm": 6.3}, "mean_interband_ε2_from_800_to_2500_nm": 23}, "structure": {"cell": {"a": 4.161, "c": 9.987}, "sites": [["La", "2g", 0, 0.5, 0.2541], ["Ir", "1a", 0, 0, 0], ["Ir", "1b", 0.5, 0.5, 0], ["Ir", "2g", 0, 0.5, 0.631], ["Ga", "1c", 0.5, 0.5, 0.5], ["P", "1d", 0, 0, 0.5], ["P", "2g", 0, 0.5, 0.8657]], "relaxed_in": "r²SCAN", "starting_structure": "a calculated one from the Alexandria database"}, "ground_state": {"method": "r²SCAN", "program": "dft", "energy_above_hull_meV_per_atom": 58, "magnetic_order": "none"}, "notes_on_the_results": {"notes": ["The free electrons' plasma energy is 3.41 eV (3.9 across c and 2.2 along c). The plasmon is given for light polarised across c, where the crystal conducts best. That polarisation's ε₁ first rises through zero at 1.09 eV, but with an ε₂ of 16 that is too damped to count as a plasmon. The lowest zero that is sharp, or has little loss, is the plasmon at 16.56 eV.", "For light polarised across c, the ε₂ of the transitions between bands is already over 1 at 0.3 eV, the lowest energy that is looked at, so no onset is given. A clear window, in which it stays under 1 just above the plasmon, is looked for only where the plasmon lies under 5 eV.", "At 633 nm, depending on the polarisation, it reflects 46% across c and 49% along c, a contrast of 4 points by the unrounded values.", "The absorption of a small sphere of it in water has no strong, clear peak between 0.5 and 5 eV, but rises to 45 μm² per μm³ by 5 eV. The sphere's plasmon needs ε₁ near −3.5 and a small ε₂.", "From 0.63 eV to 1.09 eV, ε₁ is negative for one polarisation and positive for another, and that is the widest of several such stretches. But to count as hyperbolic it has to be larger in size than ε₂ in both, and no such range is 0.05 eV wide. Within that stretch it comes nearest at 0.76 eV, where ε is −9.6 + 24i across c and 8.3 + 38i along c."]}, "run_times": {"this_property": ["r²SCAN single point with independent-particle optics (10 atoms, 384 k-points, 192-point k-mesh for the optics, 157 bands, k·p interpolation between the k-points): 96 s on 4 vCPUs (AMD EPYC)."]}}